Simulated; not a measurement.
{"formula": "ScAg2Zn6", "space_group": "Immm", "property": "optical response and colour of a metal", "method": {"name": "r²SCAN", "program": "dft", "known_error": "In our tests on 21 metals, its reflectance near 633 nm missed the measured one by 4 percentage points in the median, but by 19 to 28 in copper, TiN and AuAl₂, and in an earlier test by 38 in VN."}, "notes": ["The spectrum is that of independent particles, without local fields or spin–orbit coupling. The free electrons' damping isn't calculated, but taken as 0.1 eV. The transitions between bands are smeared by 0.1 eV, and their lifetimes, which would smooth peaks and dips, are left out.", "A reflectance is a flat surface's at normal incidence, and the colour is that of its mirror reflection in daylight. They and ε are means over polarisations. The film is free-standing and has that mean ε, and the sunlight is AM1.5G. The sphere is far smaller than the wavelength, and a value for a range is a mean over photon energy.", "r²SCAN puts the filled d bands of Ag too high, so any transitions from them begin too low, in a true metal by some tenths of an eV.", "The lowest plasmon is taken as the first energy at which ε₁ rises through zero with an ε₂ under 2, or under 5 if that zero is sharp. The strongest peak of energy loss can lie far higher. Over 8 eV ε₁ often grazes zero, so the plasmon can be many eV wide, and another zero could have counted. Its energy hasn't been tested against measurement."], "values": {"unscreened_plasma_energy_of_free_electrons_eV": 5.23, "least_unscreened_plasma_energy_over_polarisations_eV": 4.89, "polarisation_of_plasmon_and_onset": "along a", "lowest_plasmon_eV": 11.39, "interband_onset_eV": null, "reflectance_percent": {"450 nm": 63, "550 nm": 66, "633 nm": 66, "650 nm": 66}, "permittivity_at_633_nm": {"ε1": -10, "ε2": 22}, "interband_ε2": {"0.5 eV": 120, "0.75 eV": 57, "1 eV": 47, "1.25 eV": 37, "1.5 eV": 28, "2 eV": 21, "3 eV": 11, "5 eV": 5.8}, "plasmonic_quality_−ε1/ε2_at_633_nm": 0.48, "colour_CIELAB": {"L*": 85, "a*": 0, "b*": 2, "C*": 2}, "sunlight_absorbed_by_an_opaque_piece_percent": 30, "daylight_through_a_10_nm_film_percent": 21, "width_of_hyperbolic_range_eV": 0.0, "absorption_of_a_small_sphere_in_water_um2_per_um3": {"400 to 700 nm": 15, "700 to 1350 nm": 3.7}, "mean_interband_ε2_from_800_to_2500_nm": 52}, "structure": {"cell": {"a": 3.018, "b": 7.395, "c": 13.044}, "sites": [["Sc", "2a", 0, 0, 0], ["Ag", "4j", 0.5, 0, 0.3544], ["Zn", "4h", 0, 0.1723, 0.5], ["Zn", "8l", 0, 0.3224, 0.3259]], "relaxed_in": "r²SCAN", "starting_structure": "a calculated one from the Alexandria database"}, "ground_state": {"method": "r²SCAN", "program": "dft", "energy_above_hull_meV_per_atom": 86, "magnetic_order": "none"}, "notes_on_the_results": {"notes": ["The free electrons' plasma energy is 5.23 eV (5.7 along a, 4.9 along b and 5.1 along c). The plasmon is given for light polarised along a, where the crystal conducts best. With the transitions between bands, the lowest plasmon lies at 11.39 eV, where that polarisation's ε₁ rises through zero and ε₂, with the free electrons' part, is 1.0.", "For light polarised along a, the ε₂ of the transitions between bands is already over 1 at 0.3 eV, the lowest energy that is looked at, so no onset is given. A clear window, in which it stays under 1 just above the plasmon, is looked for only where the plasmon lies under 5 eV.", "At 633 nm, depending on the polarisation, it reflects 64% along a, 67% along b and 66% along c, a contrast of 3 points.", "The absorption of a small sphere of it in water has no strong, clear peak between 0.5 and 5 eV, but rises to 89 μm² per μm³ by 5 eV. The sphere's plasmon needs ε₁ near −3.5 and a small ε₂."]}, "run_times": {"this_property": ["r²SCAN single point with independent-particle optics (9 atoms, 480 k-points, 240-point k-mesh for the optics, 111 bands, k·p interpolation between the k-points): 85 s on 4 vCPUs (AMD EPYC)."]}}